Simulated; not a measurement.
{"material": "amorphous SiO₂/largely crystalline HfO₂ with an oxide layer of 75% Ta and 25% Pm", "family": "dipole layers between amorphous silica and largely crystalline hafnia", "design": {"dopant": "Pm", "codopant": "Ta", "share": 75}, "added_cations_1e14_per_cm2": {"Pm": 1.81, "Ta": 5.44}, "method": "Learned potentials made this structure. NEP89 quenched the two films, and PET-MAD relaxed them, and then, with every mass set to 25 u, melted the middle of the stack at 5000 K, held it at 3200 K for 4.5 ps, cooled it to 1400 K in 9 ps and then to 100 K, and relaxed it. r²SCAN in our DFT code at 500 eV (PAW, Γ point, dipole correction) then relaxed it for up to 12 steps, towards 0.12 eV/Å. Atoms tagged 0 stayed where the potentials put them, and those tagged 2 moved as one body. The undoped stacks' and crystalline oxides' values were calculated beforehand in our DFT code, with the same PAW files. A threshold shift is the vacuum step of a blank, which is the same stack with a layer of HfO₂, less this stack's. The learned potential is poor for open 4f shells, so it melted La in place of Pm, and only the DFT relaxation tells the two apart. There Pm is trivalent, with its 4f electrons held in the core, so their levels are left out of the gap.", "check_against_measurements": "This method missed its check: for six elements, differences between mean shifts were 0.32 V off, where 0.25 was allowed and predicting no change gives 0.44. That supports a large change's direction, and not its size. The other quantities are unchecked. No measured shift was compared for Pm.", "limits": "There is no silicon channel, gate metal or fixed charge, and the layer was put at the interface by hand. The potentials have no explicit long-range electrostatics. PET-MAD's energies favour large dipoles more than r²SCAN's do, so it probably exaggerates differences between layers. The slab's free faces can set its gap. The melt's height is fixed by an assumed volume for each oxide, which the added thickness mostly repeats.", "note": "This is one small glass. Its step scatters from glass to glass by 0.6 to 1.2 V, depending on the layer, so only the mean of many is a prediction. A state's shares are as our DFT code divides it among the atoms, and another division would give other shares.", "caution": "Some of these results are doubtful; see the notes after them.", "zero_of_the_shifts": "The blank only adds HfO₂ to HfO₂, which should shift nothing, yet its vacuum step lies 0.26 ± 0.05 V from that of the stack with no layer, for an unknown cause. So the zero of these shifts is unsure by about that much, and those from the blank were mostly more negative than the measured ones. This layer's mean shift is negative from the blank and positive from the stack with no layer, so the calculation doesn't show which way it moves a threshold.", "threshold_shift_of_all_cells_V": {"mean": -0.23, "standard_error": 0.068, "cells": 128, "mean_from_the_stack_with_no_layer": 0.035}, "r2SCAN": {"vacuum_step_hafnia_less_silica_eV": -1.069, "slab_gap_eV": 3.368, "highest_filled_state_shares": {"Si": 0.0, "O": 0.95, "Hf": 0.03, "Ta": 0.01, "Pm": 0.0}, "lowest_empty_state_shares": {"Si": 0.0, "O": 0.34, "Hf": 0.06, "Ta": 0.59, "Pm": 0.0}, "threshold_shift_V": -0.844, "largest_force_left_eV_per_angstrom": 0.462, "dopants": {"Pm": {"effective_coordination_number": 4.84, "oxygen_bond_angstrom": 2.319, "share_of_its_oxygens_on_Si": 0.4, "share_of_its_oxygens_on_Hf": 0.5}, "Ta": {"effective_coordination_number": 5.15, "oxygen_bond_angstrom": 1.956, "share_of_its_oxygens_on_Si": 0.27, "share_of_its_oxygens_on_Hf": 0.58}}, "Si_O_Si_bridges": 43, "oxygens_on_one_Si": 10, "O_O_bonds": 0}, "structure_from_the_learned_potentials": {"cell_angstrom": [10.5, 10.5, 30.0], "elements": "Si Si O O O O Si Si O Si Si Si O O Si O O O O O Si Si Si O Si Si O O Si Si O Si O O O O O Si Si O O O O O O O O O O O Si O Si O O O Si O O O Si O O O O O O O O Si Si O O O O O O O O Hf Hf O Hf Hf O O Hf O O Hf Hf O O O Hf O O O O O O O Hf O O Hf Hf Hf Hf O O Hf Hf O O O Hf Hf O O O O O O Hf O O Hf Hf O O O O Hf O O Hf O O O Hf O Hf O O Ta O Ta Ta O O O O O O O O Ta Pm O Pm O Ta Ta O O O O O O", "tags": "01010001011101111101010101100000111011110001101110110101101000011001101012222211222222211221121212121111111222211221222111212212121221111122111111111111111111111111111111", "positions_angstrom": [[0.085, 1.847, 6.468], [1.016, 8.132, 9.475], [5.733, 1.923, 9.13], [3.319, 4.997, 12.107], [9.48, 2.924, 5.837], [9.494, 8.159, 6.408], [8.336, 3.964, 6.464], [0.491, 10.115, 11.916], [6.788, 7.422, 6.178], [2.022, 9.734, 14.485], [6.817, 1.222, 10.106], [0.173, 2.77, 11.475], [6.843, 3.628, 5.889], [5.3, 6.702, 13.793], [5.331, 9.38, 10.872], [7.855, 8.739, 18.846], [5.759, 8.723, 12.268], [9.825, 9.313, 12.685], [8.656, 5.58, 6.359], [9.776, 6.552, 12.629], [0.212, 9.227, 6.759], [3.228, 3.519, 11.574], [4.4, 2.756, 8.735], [8.847, 4.39, 15.6], [8.275, 7.118, 6.84], [8.813, 6.886, 9.881], [1.1, 9.135, 10.764], [4.267, 8.167, 5.397], [3.259, 9.254, 6.147], [3.869, 7.798, 8.515], [1.657, 8.867, 6.036], [5.261, 3.991, 6.15], [2.797, 7.803, 18.901], [8.467, 5.472, 10.703], [1.532, 8.29, 15.118], [4.216, 2.88, 5.525], [4.438, 0.164, 11.441], [5.149, 1.28, 12.441], [8.925, 5.183, 12.283], [3.622, 3.307, 10.017], [1.594, 2.156, 5.919], [10.28, 0.24, 6.272], [2.362, 7.375, 8.943], [4.672, 8.258, 9.88], [10.447, 1.14, 11.583], [8.092, 7.309, 8.46], [8.314, 1.635, 9.628], [5.486, 0.822, 13.965], [7.716, 5.103, 13.359], [3.715, 9.208, 7.717], [7.581, 5.167, 15.021], [8.412, 8.048, 10.927], [5.203, 6.975, 6.076], [1.714, 2.955, 11.813], [8.313, 3.641, 8.044], [6.167, 4.321, 15.372], [8.964, 7.982, 12.462], [0.012, 2.103, 8.069], [10.429, 6.938, 9.658], [4.516, 6.73, 7.515], [3.172, 1.799, 6.196], [5.078, 5.465, 5.45], [3.427, 1.845, 7.807], [3.614, 9.616, 14.459], [10.194, 3.423, 10.092], [3.462, 0.288, 5.639], [4.916, 3.97, 7.762], [6.532, 1.698, 11.65], [6.56, 10.111, 10.06], [9.313, 2.744, 8.938], [6.179, 8.009, 13.664], [0.502, 9.185, 8.377], [3.137, 0.722, 18.906], [4.473, 4.321, 22.791], [1.996, 2.565, 24.548], [4.805, 6.07, 24.602], [10.055, 2.563, 24.603], [1.997, 6.068, 24.549], [0.632, 9.665, 20.759], [9.607, 5.87, 19.039], [3.362, 9.567, 23.075], [7.245, 9.569, 24.547], [5.95, 7.816, 24.177], [0.699, 4.313, 24.178], [4.473, 0.818, 22.791], [1.945, 7.818, 22.59], [0.698, 7.814, 24.177], [8.127, 6.609, 17.934], [8.344, 4.16, 19.06], [0.701, 0.814, 24.178], [8.613, 9.566, 23.075], [5.564, 4.493, 18.406], [5.804, 6.03, 20.472], [9.725, 0.815, 22.79], [1.857, 4.546, 17.048], [7.196, 7.814, 22.59], [10.326, 7.762, 19.374], [1.996, 9.566, 24.548], [8.375, 2.515, 20.961], [7.247, 6.069, 24.55], [1.488, 0.428, 15.462], [3.19, 6.47, 16.747], [6.856, 4.187, 20.385], [3.724, 4.016, 16.337], [2.926, 4.607, 18.862], [1.519, 7.744, 20.58], [1.786, 4.226, 20.488], [3.362, 6.07, 23.076], [5.948, 0.816, 24.178], [4.804, 9.567, 24.602], [7.243, 2.566, 24.547], [4.205, 9.429, 19.07], [9.724, 9.641, 19.29], [10.056, 6.064, 24.6], [1.945, 4.317, 22.592], [5.901, 2.456, 20.285], [8.612, 2.564, 23.076], [8.613, 6.065, 23.075], [4.802, 2.57, 24.603], [8.39, 9.55, 21.007], [3.038, 2.576, 21.006], [8.38, 0.806, 19.0], [9.723, 4.312, 22.791], [0.554, 0.89, 18.881], [3.363, 2.569, 23.075], [7.195, 0.816, 22.591], [0.54, 2.583, 20.664], [5.948, 4.318, 24.179], [9.618, 2.554, 19.188], [7.193, 4.318, 22.592], [9.56, 1.913, 17.127], [1.945, 0.819, 22.59], [9.724, 7.816, 22.788], [7.021, 7.808, 20.401], [7.789, 7.973, 13.513], [3.148, 6.144, 20.901], [7.01, 0.851, 20.534], [6.23, 10.109, 17.121], [4.474, 7.819, 22.789], [10.055, 9.564, 24.602], [1.865, 0.924, 20.561], [0.599, 5.872, 20.637], [4.289, 6.079, 19.116], [3.15, 9.501, 20.86], [1.677, 2.466, 17.056], [4.923, 10.425, 15.598], [3.447, 9.661, 17.007], [8.061, 0.797, 16.689], [1.894, 0.653, 17.374], [1.383, 4.504, 15.141], [0.631, 6.397, 17.324], [6.065, 8.825, 15.118], [1.65, 10.242, 13.013], [4.513, 1.602, 16.405], [5.783, 9.717, 20.298], [8.336, 1.181, 14.968], [5.483, 7.756, 18.473], [7.265, 8.076, 17.02], [10.272, 2.792, 15.016], [0.908, 9.386, 17.654], [3.69, 5.342, 14.293], [8.352, 6.228, 20.789], [1.816, 7.769, 16.946], [5.422, 3.379, 16.846], [9.778, 3.741, 12.511], [8.629, 9.336, 16.602], [7.321, 6.649, 15.654], [0.362, 4.18, 18.623], [4.174, 2.576, 12.536], [6.87, 2.216, 17.206]]}, "structure_after_r2SCAN": {"cell_angstrom": [10.5, 10.5, 30.0], "elements": "Si Si O O O O Si Si O Si Si Si O O Si O O O O O Si Si Si O Si Si O O Si Si O Si O O O O O Si Si O O O O O O O O O O O Si O Si O O O Si O O O Si O O O O O O O O Si Si O O O O O O O O Hf Hf O Hf Hf O O Hf O O Hf Hf O O O Hf O O O O O O O Hf O O Hf Hf Hf Hf O O Hf Hf O O O Hf Hf O O O O O O Hf O O Hf Hf O O O O Hf O O Hf O O O Hf O Hf O O Ta O Ta Ta O O O O O O O O Ta Pm O Pm O Ta Ta O O O O O O", "tags": "01010001011101111101010101100000111011110001101110110101101000011001101012222211222222211221121212121111111222211221222111212212121221111122111111111111111111111111111111", "positions_angstrom": [[0.085, 1.847, 6.468], [1.011, 8.108, 9.449], [5.733, 1.923, 9.13], [3.296, 4.98, 12.08], [9.48, 2.924, 5.837], [9.494, 8.159, 6.408], [8.336, 3.964, 6.464], [0.55, 10.123, 11.86], [6.788, 7.422, 6.178], [2.212, 9.83, 14.305], [6.836, 1.223, 10.074], [0.202, 2.74, 11.441], [6.843, 3.628, 5.889], [5.479, 6.703, 13.788], [5.391, 9.378, 10.852], [8.191, 8.945, 18.608], [5.914, 8.692, 12.196], [9.953, 9.31, 12.704], [8.656, 5.58, 6.359], [9.922, 6.532, 12.568], [0.212, 9.227, 6.759], [3.248, 3.494, 11.574], [4.4, 2.756, 8.735], [9.126, 4.455, 15.526], [8.275, 7.118, 6.84], [8.851, 6.882, 9.858], [1.108, 9.087, 10.741], [4.267, 8.167, 5.397], [3.259, 9.254, 6.147], [3.869, 7.798, 8.515], [1.657, 8.867, 6.036], [5.261, 3.991, 6.15], [3.162, 7.778, 18.696], [8.499, 5.483, 10.696], [1.72, 8.402, 14.946], [4.216, 2.88, 5.525], [4.533, 0.156, 11.476], [5.239, 1.308, 12.436], [9.025, 5.189, 12.252], [3.634, 3.293, 10.021], [1.594, 2.156, 5.919], [10.28, 0.24, 6.272], [2.362, 7.375, 8.943], [4.681, 8.268, 9.877], [10.462, 1.119, 11.493], [8.092, 7.309, 8.46], [8.33, 1.622, 9.597], [5.681, 0.935, 13.956], [7.843, 5.134, 13.346], [3.715, 9.208, 7.717], [7.801, 5.17, 15.01], [8.551, 8.071, 10.91], [5.203, 6.975, 6.076], [1.746, 2.89, 11.797], [8.313, 3.641, 8.044], [6.411, 4.298, 15.32], [9.122, 7.973, 12.437], [0.012, 2.103, 8.069], [10.451, 6.89, 9.575], [4.516, 6.73, 7.515], [3.172, 1.799, 6.196], [5.078, 5.465, 5.45], [3.427, 1.845, 7.807], [3.814, 9.749, 14.259], [10.197, 3.429, 10.087], [3.462, 0.288, 5.639], [4.916, 3.97, 7.762], [6.59, 1.731, 11.607], [6.593, 10.114, 10.012], [9.313, 2.744, 8.938], [6.342, 7.997, 13.593], [0.502, 9.185, 8.377], [3.514, 0.678, 18.705], [4.933, 4.314, 22.584], [2.457, 2.559, 24.342], [5.266, 6.064, 24.396], [10.516, 2.557, 24.397], [2.457, 6.062, 24.343], [1.041, 9.739, 20.521], [10.014, 5.913, 18.909], [3.823, 9.561, 22.869], [7.706, 9.563, 24.341], [6.411, 7.81, 23.971], [1.159, 4.306, 23.972], [4.933, 0.812, 22.585], [2.405, 7.812, 22.384], [1.158, 7.808, 23.971], [8.297, 6.743, 18.14], [8.721, 4.194, 18.87], [1.162, 0.807, 23.972], [9.074, 9.56, 22.869], [5.858, 4.333, 18.201], [6.272, 5.952, 20.265], [10.186, 0.809, 22.584], [2.13, 4.687, 16.886], [7.656, 7.808, 22.384], [10.647, 7.832, 19.245], [2.457, 9.559, 24.342], [8.803, 2.507, 20.765], [7.707, 6.063, 24.344], [1.721, 0.54, 15.296], [3.408, 6.489, 16.403], [7.287, 4.1, 20.244], [3.968, 3.981, 16.098], [3.282, 4.643, 18.635], [1.922, 7.831, 20.386], [2.189, 4.235, 20.298], [3.822, 6.064, 22.87], [6.408, 0.81, 23.972], [5.265, 9.56, 24.396], [7.703, 2.559, 24.341], [4.622, 9.408, 18.815], [10.144, 9.724, 19.051], [10.516, 6.058, 24.394], [2.406, 4.311, 22.386], [6.339, 2.386, 20.086], [9.072, 2.557, 22.87], [9.073, 6.058, 22.869], [5.263, 2.564, 24.397], [8.828, 9.555, 20.789], [3.472, 2.595, 20.782], [8.771, 0.881, 18.751], [10.183, 4.306, 22.585], [0.957, 1.008, 18.654], [3.823, 2.563, 22.869], [7.655, 0.81, 22.385], [0.955, 2.606, 20.492], [6.408, 4.312, 23.973], [10.007, 2.598, 19.02], [7.653, 4.312, 22.386], [9.821, 2.088, 16.905], [2.406, 0.813, 22.384], [10.184, 7.809, 22.582], [7.536, 7.736, 20.126], [7.945, 7.921, 13.483], [3.604, 6.11, 20.717], [7.428, 0.744, 20.316], [6.15, 9.911, 17.177], [4.934, 7.812, 22.583], [10.516, 9.558, 24.396], [2.296, 0.947, 20.357], [1.038, 5.925, 20.417], [4.704, 6.022, 18.997], [3.548, 9.489, 20.672], [1.882, 2.588, 16.821], [5.092, 10.406, 15.515], [3.642, 9.508, 16.773], [8.488, 0.892, 16.317], [2.294, 0.809, 17.145], [1.669, 4.643, 14.982], [0.924, 6.502, 17.212], [6.235, 8.86, 15.007], [1.783, 10.324, 12.85], [4.361, 1.485, 16.39], [6.181, 9.64, 20.11], [8.922, 1.259, 14.632], [5.819, 7.668, 18.301], [7.446, 8.141, 16.965], [10.615, 2.961, 14.887], [1.196, 9.474, 17.457], [3.901, 5.297, 14.184], [8.84, 6.2, 20.674], [2.153, 7.878, 16.751], [5.577, 3.284, 16.673], [9.88, 3.748, 12.502], [8.7, 9.452, 16.282], [7.544, 6.628, 15.721], [0.734, 4.231, 18.477], [4.222, 2.583, 12.544], [6.871, 1.846, 16.604]]}, "notes_on_the_results": {"known_limit": "Where our DFT code holds a lanthanide's 4f shell in the core, it uses pslibrary's PAW files with an added f projector. That projector was set by agreement with VASP, so a repeat in VASP isn't wholly independent. "}, "run_times": ["melt and quench of 2 cells with the learned potential PET-MAD, 64 runs (170 atoms): 2,063 to 6,745 s each on 4 vCPUs (AMD EPYC, Intel Xeon).", "r²SCAN relaxation in our DFT code, 128 runs (170 atoms): 132 to 729 s each on 16 vCPUs (AMD EPYC, Intel Xeon).", "HSE06 single point in our DFT code, 4 runs (170 atoms): 686 to 1,830 s each on 16 vCPUs (AMD EPYC, Intel Xeon)."]}